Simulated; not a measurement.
{"formula": "Cd3BeTe4", "space_group": "I-42m", "property": "orbital make-up of the electronic states", "method": {"name": "r²SCAN+rVV10, with Löwdin's projections of the states", "program": "our DFT code", "known_error": "In our tests on 61 crystals, our DFT code and VASP agreed within 0.05 eV on a centre and 1 point on a share nine times in ten, but another choice of orbitals often changes a share by 10 to 60% of itself, and typically moves a centre by 0.1 eV, or by 0.3 for an early metal's d and 0.7 for a metal's p."}, "notes": ["Our DFT code projects the states on free atoms' orbitals, made orthogonal by Löwdin's method, and our own script averages over energy, so counts and shares are approximate.", "A shell's centre is the mean energy of the middle 80% of its filled states, over all its element's atoms, and its marks are the means around their 10% and 90% points. Its count includes its share of the bonds, so a formally empty shell has one too.", "In our tests against measurement (in arXiv:1505.05245 and arXiv:2007.11150), r²SCAN put the d states of Zn and Cd 1.6 to 3.2 eV too high.", "Energies are from the valence-band top, and states are counted down to −17 eV. A shell may have gaps between its marks, so its centre is a mean and needn't be a level. Weight in a distant band can pull a mark far out, and the centre too.", "The shares of the highest filled and the lowest empty state are means over any states that are degenerate with them. Those within 0.3 eV can differ, since a flatter band nearby can outweigh that state.", "These states are calculated without spin–orbit coupling, which would split Te 5p.", "The remaining notes are on the crystal's structure and ground state.", "The gap in r²SCAN+rVV10 is typically 20 to 30% too narrow, by our tests.", "With spin–orbit coupling a gap in r²SCAN+rVV10 is usually too narrow, so it needn't be nearer the real one than the gap without."], "caution": "Some of these results are doubtful; see the notes after them.", "values": {"filled_shells": {"Cd 4d": {"electrons_per_atom": 10.0, "centre_eV": -8.36, "lower_mark_eV": -8.5, "upper_mark_eV": -8.1}, "Te 5s": {"electrons_per_atom": 1.8, "centre_eV": -10.89, "lower_mark_eV": -11.5, "upper_mark_eV": -7.5}, "Te 5p": {"electrons_per_atom": 4.8, "centre_eV": -2.17, "lower_mark_eV": -4.5, "upper_mark_eV": -0.7}}, "shares_within_0.3_eV_of_the_valence_band_top_percent": {"Te 5p": 93, "Cd 4d": 3, "the rest": 4}, "shares_within_0.3_eV_of_the_conduction_band_bottom_percent": {"Te 5s": 26, "Te 5p": 11, "the rest": 63}, "shares_of_the_highest_filled_state_percent": {"Te 5p": 94, "Cd 4d": 3, "the rest": 3}, "shares_of_the_lowest_empty_state_percent": {"Te 5s": 30, "Te 5p": 3, "the rest": 67}}, "structure": {"cell": {"a": 6.305, "c": 12.497}, "sites": [["Cd", "2a", 0, 0, 0], ["Cd", "4d", 0, 0.5, 0.25], ["Be", "2b", 0, 0, 0.5], ["Te", "8i", 0.2247, 0.2247, 0.3856]], "relaxed_in": "r²SCAN+rVV10", "starting_structure": "a calculated one from the Alexandria database"}, "ground_state": {"method": "r²SCAN+rVV10", "program": "our DFT code", "energy_above_hull_meV_per_atom": 15, "magnetic_order": "none"}, "notes_on_the_results": {"notes": ["The rest of the states lies in shells that aren't named, such as most elements' outer s, or in no orbital, as between the atoms. At the conduction-band bottom it is so large that the named shells are a poor description. Most metals' empty p shells aren't projected on, so their neighbours' counts and shares take in part of that weight."]}, "run_times": {"this_property": ["Our DFT code, r²SCAN+rVV10 single point with density of states (8 atoms, 5×5×5 k-mesh, 10×10×10 k-mesh for the density of states): 29 s on 16 vCPUs (Intel Xeon)."]}}